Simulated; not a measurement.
{"formula": "NdTiO3", "space_group": "Pnma", "property": "relaxed structure and formation energy", "method": {"name": "r²SCAN+U (U = 1.4 eV on Ti)", "program": "our DFT code", "known_error": "On oxides and halides with a U in our tests, it missed measured formation enthalpies by 0.03 eV per atom and volumes by 1% on average. Its competing phases and elements may have used any of our builds. Put on one zero, their energies agreed within 0.13 meV per atom in nine of ten, but about one magnetic run in fifty ended in another state."}, "notes": ["A learned potential took the relaxation's first steps, and DFT finished it. No distortion of lower symmetry was looked for, except any that an order of spins or orbitals brings, so the crystal may be unstable against one.", "The hull is built from a list of measured and predicted phases of these elements, in the same method. Most of those were relaxed by a learned potential and then loosely by DFT, which in a few left the potential's cell as it was.", "The energies of the metals with a U, and of O₂, F₂ and Cl₂, each have a shift that is fitted to measured formation enthalpies.", "A label such as O1 counts that element's sites, in the structure's order.", "The formation energy is relative to double hcp Nd, Ti's fitted energy and O₂'s fitted energy.", "Our list of phases has no other structure of this formula, so none was compared.", "Nd is calculated as trivalent, with its 4f electrons held in the core, so their moment and levels are left out. Its PAW file is pslibrary's, regenerated with an added f projector that was set by agreement with VASP.", "Holding 4f in the core leaves false steps in formation energy from one lanthanide to the next. In our tests against measurement, and relative to La₂O₃, the sesquioxides in plain r²SCAN are bound too weakly by 0.4 eV for each Pr, 0.25 for Nd and 0.1 for Sm, and too strongly by up to 0.1 for Tb to Er and 0.2 for Tm. Gd's and Lu's, with 4f in the valence, are 0.15 and 0.2 too weak on that scale. The steps are smaller in alloys. The energy above the hull mostly cancels these steps. A frozen 4f shell overstates the lanthanides' contraction. In our r²SCAN tests against measured cells, insulators' volumes were typically 2% too large with Pr or Nd and 1 to 2% too small with Dy to Tm, against 0.5% too large with Y, La or Lu.", "In our tests on six oxides and oxyhalides of Ti or V with one d electron, the gap in r²SCAN with a U was 0.1 to 0.7 eV too narrow in three, but about 0.8 too wide in the three whose measured gaps are only 0.1 to 0.2 eV.", "r²SCAN+U can choose the wrong magnetic order, or give one to a crystal that really has none.", "A U can give moments to a compound with one d electron that really has none, as it does the metal SrVO₃, and VO₂, whose ions really pair."], "caution": "Some of these results are doubtful; see the notes after them.", "structure": {"cell": {"a": 5.772, "b": 7.78, "c": 5.498}, "sites": [["Nd", "4c", 0.0661, 0.25, 0.4818], ["Ti", "4a", 0, 0, 0], ["O", "4c", 0.4742, 0.25, 0.6012], ["O", "8d", 0.1971, 0.5486, 0.7007]], "relaxed_in": "r²SCAN+U (U = 1.4 eV on Ti)", "before_relaxation": {"source": "a calculated one from the Materials Project", "space_group": "Pnma", "cell": {"a": 5.736, "b": 7.855, "c": 5.506}, "sites": [["Nd", "4c", 0.0606, 0.25, 0.4848], ["Ti", "4a", 0, 0, 0], ["O", "4c", 0.473, 0.25, 0.5943], ["O", "8d", 0.2045, 0.548, 0.701]]}}, "values": {"formation_energy_eV_per_atom": -3.528, "energy_above_hull_meV_per_atom": 0, "band_gap_eV": 0.99, "gap_is_direct": true, "least_direct_gap_eV": 0.99, "density_g_per_cm3": 6.46, "volume_Å3_per_atom": 12.34, "magnetic_order_without_4f_moments": "ferromagnetic", "kind_of_order_is_decided_in_this_method": true, "net_moment_without_4f_moments_μB_per_formula_unit": 1.0, "dimensions_of_bonding": 3, "is_polar": false, "nearest_neighbours_Å": {"Ti–O": 2.03, "Nd–O": 2.35}, "neighbours": {"Nd": "8 O at 2.35 to 2.72 Å [1 more O at 3.25 Å]", "Ti": "6 O (2 at 2.03, 2 at 2.04 and 2 at 2.10 Å) [TiO₆ octahedron]", "O1": "2 Ti at 2.03 Å (147° apart) and 2 Nd at 2.35 and 2.45 Å", "O2": "2 Ti at 2.04 and 2.10 Å (149° apart) and 3 Nd (1 at 2.40, 1 at 2.59 and 1 at 2.72 Å)"}, "shortest_distances_of_other_pairs_Å": {"Nd–Ti": 3.17, "Nd–Nd": 3.85, "Ti–Ti": 3.89}, "lowest_mixture_of_other_formulas": [{"formula": "Nd2TiO5", "space_group": "Pnma", "share_of_atoms": 0.64, "formation_energy_eV_per_atom": -3.667, "structure_is_from": "the Materials Project"}, {"formula": "NdTi2O5", "space_group": "Pbam", "share_of_atoms": 0.32, "formation_energy_eV_per_atom": -3.479, "structure_is_by_analogy": true}, {"formula": "Ti", "share_of_atoms": 0.04}], "energy_above_that_mixture_meV_per_atom": -68}, "measured": ["The measured magnetic order of its Ti atoms is antiferromagnetic, in a G-type pattern, at low temperature (quoted by Mochizuki and Imada, arXiv:cond-mat/0105135, 2001).", "The measured ordered moment of its Ti atoms is 0.535 μB, by neutron diffraction (assessed by Sefat et al., arXiv:cond-mat/0607286, 2006).", "The measured Néel temperature of its Ti atoms is about 95 K (quoted by Sefat et al., arXiv:cond-mat/0607286, 2006).", "A real order can be non-collinear, or repeat over a longer distance than any of the few arrangements that are calculated.", "An ordered moment that is measured by neutrons includes the orbital part, and in an antiferromagnet is lowered by zero-point fluctuations of the spins, while a calculated one is the spin within a sphere."], "notes_on_the_results": {"notes": ["Through its 8 O, Nd shares faces with 2 Ti, edges with 4 Nd and 4 Ti, and corners with 6 Nd and 2 Ti. Through its 6 O, Ti shares faces with 2 Nd, edges with 4 Nd, and corners with 2 Nd and 6 Ti (Ti–O–Ti 147 to 149°).", "The relaxed crystal is itself among the listed phases, one from the Materials Project, and the Materials Project or the COD lists a sample in its space group.", "The lowest calculated mixture of competing phases rests on the fitted energy of Ti, with which that metal's compounds are usually off by 0.1 eV for each of its atoms, and seldom by over 0.3. Alloys and other metal-rich compounds of Ti are left out in r²SCAN+U, and one of them might lower the mixture.", "Occupations of the d shells' natural orbitals, out of 1 for each spin, with U = 1.4 eV on Ti: Ti, majority 0.93, 0.24, 0.22, 0.14, 0.12 and minority 0.22, 0.20, 0.11, 0.09, 0.08.", "The electrons with a U may settle in several states, and this is the lowest that a search found in this cell.", "The band gap is direct, at Γ. Both edges of the gap belong to the majority spin."]}, "run_times": {"relaxation_and_ground_state": ["The learned potential PET-OMat, first guess at the structure, which DFT may not use (20 atoms): 9 s on 4 vCPUs (AMD EPYC).", "Our DFT code, r²SCAN+U single point, 9 runs (20 atoms): from 11 s (24 k-points, spin-polarised, light settings) to 36 s (90 k-points, spin-polarised, light settings) on 4 vCPUs (AMD EPYC), summing to 3.7 min.", "Our DFT code, r²SCAN+U single point, 25 runs (spin-polarised): from 10 s (20 atoms, 72 k-points, light settings) to 2.0 min (80 atoms, 32 k-points, light settings) on 16 vCPUs (AMD EPYC), summing to 14 min.", "Our DFT code, r²SCAN+U search for the lowest filling of the orbitals, 2 runs (20 atoms, 18 k-points, spin-polarised, light settings): 25 s to 1.8 min each on 4 vCPUs (AMD EPYC).", "Our DFT code, r²SCAN+U relaxation, 2 runs (20 atoms, spin-polarised): 29 s (90 k-points, 7 steps) and 56 s (160 k-points, 8 steps) on 16 vCPUs (AMD EPYC).", "Our DFT code, r²SCAN+U single point with band energies, 2 runs (20 atoms, 160 k-points, spin-polarised): 19 s (bands at 11 k-points) and 21 s (bands at 116 k-points) on 16 vCPUs (AMD EPYC).", "Together these used 4.7 vCPU-hours."]}}